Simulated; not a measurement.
{"formula": "Ag10Si3S11", "space_group": "P-1", "property": "refractive index and optical absorption", "method": {"name": "r²SCAN by independent particles, moved to HSE06's gap, without excitons, local fields, phonons or spin–orbit coupling", "program": "dft", "known_error": "In our tests on 54 crystals with direct gaps over 1.2 eV, it missed the refractive index measured below the gap by 3% on average, while Abbe numbers were about a quarter too high, and absorption near the edge was often only half the measured."}, "notes": ["The onsets share the error of HSE06's gap. In our tests on 80 compounds of Cu or Ag, HSE06 missed the measured gap by 0.35 eV on average, and was usually too narrow.", "The remaining notes are on the crystal's structure and ground state.", "r²SCAN puts Cu's and Ag's filled d levels too high, so such a compound's gap is typically 0.6 to 1.1 eV too narrow, and can close."], "caution": "The crystal's structure or ground state is in some doubt; see the notes after the results.", "values": {"refractive_index_at_long_wavelengths": 2.52, "electronic_permittivity": 6.35, "refractive_index_at_589_nm": 2.69, "refractive_index_at_589_nm_by_polarisation": {"at 37° from b": 2.64, "at 46° from c": 2.7, "at 52° from c": 2.73}, "birefringence_at_long_wavelengths": 0.07, "birefringence_at_589_nm": 0.093, "abbe_number": null, "onset_of_direct_absorption_at_1_per_μm_eV": 2.69, "onset_above_band_gap_eV": 0.68, "onset_of_direct_absorption_at_10_per_μm_eV": 3.43, "direct_absorption_at_589_nm_per_μm": 0, "efficiency_of_an_ideal_solar_cell_0.5_μm_thick_by_direct_absorption_percent": 8.0}, "structure": {"cell": {"a": 6.433, "b": 12.389, "c": 13.569, "alpha": 68.7, "beta": 80.06, "gamma": 79.15}, "sites": [["Ag", "2i", 0.0087, 0.2668, 0.3129], ["Ag", "2i", 0.0588, 0.687, 0.4706], ["Ag", "2i", 0.1143, 0.9625, 0.6534], ["Ag", "2i", 0.2051, 0.5852, 0.0357], ["Ag", "2i", 0.2349, 0.4007, 0.8316], ["Ag", "2i", 0.2864, 0.8375, 0.1225], ["Ag", "2i", 0.2851, 0.3615, 0.6297], ["Ag", "2i", 0.3278, 0.0234, 0.9009], ["Ag", "2i", 0.3916, 0.9674, 0.2989], ["Ag", "2i", 0.3367, 0.7308, 0.8108], ["Si", "2i", 0.1938, 0.1793, 0.0639], ["Si", "2i", 0.3024, 0.5137, 0.3021], ["Si", "2i", 0.4845, 0.2094, 0.4604], ["S", "2i", 0.0168, 0.5258, 0.6647], ["S", "2i", 0.0312, 0.3285, 0.1049], ["S", "2i", 0.1053, 0.0175, 0.1782], ["S", "2i", 0.1111, 0.2021, 0.911], ["S", "2i", 0.1945, 0.8639, 0.5141], ["S", "2i", 0.285, 0.1564, 0.609], ["S", "2i", 0.3232, 0.6796, 0.3084], ["S", "2i", 0.3954, 0.1718, 0.3365], ["S", "2i", 0.4704, 0.4962, 0.1577], ["S", "2i", 0.4705, 0.8186, 0.9456], ["S", "2i", 0.4819, 0.3963, 0.4295]], "relaxed_in": "r²SCAN", "starting_structure": "a calculated one from the Materials Project"}, "ground_state": {"method": "r²SCAN", "program": "dft", "energy_above_hull_meV_per_atom": 0, "magnetic_order": "none"}, "notes_on_the_results": {"notes": ["Every transition is moved up by 0.65 eV, which makes the least direct gap 2.33 eV, as in HSE06. The band gap in HSE06 is 2.01 eV, and without phonons nothing is absorbed between the two.", "The transition across r²SCAN's least direct gap, at Γ, is weak: its Kane energy 2|p|²/m is 0.23 eV, as a mean over polarisations. That is summed over the 2 transitions within about 0.03 eV of the lowest. The first transition at that point whose mean Kane energy is 1 eV or more lies 1.38 eV higher.", "Direct absorption that is under 1 per μm, but can still matter in a thick piece, begins at the least direct gap of 2.33 eV.", "Some polarisation reaches 1 per μm at 2.54 eV, and at 2.78 eV all of them do, a spread of 0.24 eV. The first polarisation lies at 23° from b and the last nearly perpendicular to the ab plane, 83° apart.", "Up to 9 eV, the mean ε₂, smoothed by 0.1 eV, has a peak of 8.0 at 6.0 eV.", "The mean index rises by 0.1770 from 656 to 486 nm, for an Abbe number of 9.6, which doesn't count, since the crystal absorbs at or near those wavelengths.", "Sunlight (AM1.5G) offers 14.4 mA/cm² above the band gap of 2.01 eV, of which a film 500 nm thick on a mirror, with no reflection at its front, absorbs 5.1 by direct transitions. With only the radiative loss of a perfect absorber with that gap, a film's efficiency would be 8.0%. With so indirect a gap a real film also absorbs with a phonon's help, as silicon does, and could be far more efficient.", "The remaining notes are on the crystal's structure and ground state.", "The crystal's relaxation moved far from the starting structure."]}, "run_times": {"this_property": ["HSE06 single point with band energies (48 atoms, 6 k-points, bands at 6 k-points): 72 s on 32 vCPUs (Intel Xeon).", "r²SCAN single point with independent-particle optics (48 atoms, 24 k-points, 12-point k-mesh for the optics, 455 bands, k·p interpolation between the k-points): 2.8 min on 16 vCPUs (Intel Xeon).", "r²SCAN single point with independent-particle optics (48 atoms, 24 k-points, 1 k-point for the optics, 77 empty bands): 73 s on 16 vCPUs (Intel Xeon).", "Together these used 1.7 vCPU-hours."]}}